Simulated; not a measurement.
{"formula": "Ag2Cr2GeS6", "space_group": "C2/m", "property": "band gap", "method": {"name": "HSE06, without phonons or spin–orbit coupling", "program": "dft", "known_error": "In our tests on 44 magnetic insulators of 3d metals, HSE06 missed the measured gap, mostly an edge of absorption, by 0.7 eV on average, and was usually too wide."}, "notes": ["Whether the gap is direct is judged in the zone of the magnetic cell, which is twice as large as the crystal's primitive cell and folds its bands.", "HSE06 can open a false gap in a magnetic chalcogenide, pnictide or intermetallic compound of V, Cr, Fe, Co or Ni that is really a metal, or make a real gap far too wide: in one of our tests three times the measured one.", "The remaining notes are on the crystal's structure and ground state.", "r²SCAN can choose the wrong magnetic order, or give one to a crystal that really has none."], "structure": {"cell": {"a": 6.087, "b": 10.418, "c": 7.274, "beta": 98.67}, "sites": [["Ag", "4g", 0, 0.1601, 0], ["Cr", "4h", 0, 0.3409, 0.5], ["Ge", "2c", 0, 0, 0.5], ["S", "4i", 0.3583, 0, 0.6863], ["S", "8j", 0.1359, 0.1687, 0.3215]], "relaxed_in": "r²SCAN", "starting_structure": "a calculated one from the Alexandria database"}, "values": {"band_gap_eV": 2.06, "gap_type": "indirect", "least_direct_gap_eV": 2.28}, "ground_state": {"method": "r²SCAN", "program": "dft", "energy_above_hull_meV_per_atom": 38, "band_gap_eV": 1.47, "magnetic_order": "antiferromagnetic"}, "run_times": {"this_property": ["HSE06 single point with band energies (22 atoms, 18 k-points, bands at 7 k-points, spin-polarised): 95 s on 16 vCPUs (AMD EPYC)."]}}